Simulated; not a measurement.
{"formula": "CaZn2Sb2", "space_group": "P-3m1", "property": "point defect", "of": {"defect": "interstitial Zn"}, "method": {"name": "HSE06 supercell at one k-point, with the atoms held where r²SCAN+rVV10 left them after a search in PBEsol, and corrected for its size", "program": "VASP 6.6.1, with our DFT code for the band gap and the permittivities, and pydefect 0.10.1 for the correction"}, "notes": ["Charges from +2 to 0 were calculated, in a supercell of 50 atoms whose images lie 10.7 Å apart. There, at one mean-value k-point, away from Γ, VASP relaxed seven defect structures with PBEsol, and then, with r²SCAN+rVV10, the best at each charge that the defect held. A relaxation stops, often at its first step in the second functional, once it is predicted to gain under 4 meV more in the first or 8 meV in the second, and that gain is counted. One that runs out of steps may have up to 50 meV left. The size correction (after Kumagai and Oba) uses a static permittivity of 19 to 22 by axis, from our DFT code's perturbation theory with r²SCAN. That functional gives this crystal a direct gap of only 0.16 eV, so the permittivity is a rough one, from a coarse k-mesh that avoids the points of high symmetry.", "Only its likeliest places were calculated, so a lower one may have been missed. Only the nearest neighbours are listed, so longer bonds may be left out.", "The remaining notes are on the crystal's structure and ground state.", "With spin–orbit coupling a gap in r²SCAN+rVV10 is usually too narrow, so it needn't be nearer the real one than the gap without."], "caution": "Some of these results are doubtful; see the notes after them.", "structure": {"cell": {"a": 4.42, "c": 7.413}, "sites": [["Ca", "1a", 0, 0, 0], ["Zn", "2d", "1/3", "2/3", 0.3684], ["Sb", "2d", "1/3", "2/3", 0.7422]], "relaxed_in": "r²SCAN+rVV10", "starting_structure": "a measured one from the Crystallography Open Database"}, "values": {"host_band_gap_eV": 0.5, "stable_charges": [0], "further_charges_may_be_stable": true, "transition_levels": []}, "ground_state": {"method": "r²SCAN+rVV10", "program": "our DFT code", "energy_above_hull_meV_per_atom": 0, "magnetic_order": "none"}, "notes_on_the_results": {"notes": ["VASP then ran HSE06 on two of the defect's structures and on the perfect cell, with the atoms held. Those are the states that were stable in r²SCAN or might become so, and the hybrid hasn't tested any other charge. The valence-band top is the perfect cell's highest level, moved by r²SCAN's step from its k-point to the true top, and the gap of 0.5 eV is HSE06's by our DFT code. Spin–orbit coupling is left out, and may narrow that gap by up to a few tenths of an eV.", "The defect is neutral at every Fermi level, with no level found in the gap. No positive state was found to be stable in the gap (though the crossing (+2/0) lies only 0.02 eV inside the valence band). No negative state was found to be stable in the gap.", "Counting from the valence-band top, the study from r²SCAN+rVV10's energies, in the same gap, has no level in the gap.", "At a charge of 0, it has 6 Zn at 2.77 to 2.86 Å, 6 Sb at 3.11 to 3.15 Å and 2 Ca at 3.58 Å.", "No run was made at a negative charge, since the search stops where PBEsol shows no level of the defect's own for more electrons, so such a state isn't ruled out.", "The remaining notes are on the crystal's structure and ground state.", "In r²SCAN+rVV10, a gap as narrow as this crystal's is often half the real one, or less."], "on_the_method": {"known_error": "This sort of defect wasn't checked systematically, but donors' levels deeper than 0.1 eV were 0.3 eV from measured ones on average, and anion vacancies' 0.5 eV."}}, "run_times": {"this_property": ["Our DFT code, r²SCAN single point, 2 runs (5 atoms): 6 s (75 k-points) and 7 s (375 k-points) on 4 vCPUs (AMD EPYC).", "Our DFT code, r²SCAN single point with band energies, 3 runs (5 atoms, 240 k-points): from 7 s (bands at 3 k-points) to 18 s (bands at 139 k-points) on 4 vCPUs, summing to 33 s.", "Our DFT code, HSE06 single point (5 atoms, 144 k-points): 20 s on 16 vCPUs (AMD EPYC).", "Our DFT code, HSE06 single point with band energies (5 atoms, 144 k-points, bands at 4 k-points): 43 s on 16 vCPUs (AMD EPYC).", "Our DFT code, r²SCAN single point with band energies (5 atoms, 196 k-points, bands at 4 k-points): 7 s on 4 vCPUs (AMD EPYC).", "Our DFT code, r²SCAN DFPT permittivity and Born charges with their ground state (5 atoms, 75 k-points): 2.3 min on 4 vCPUs (AMD EPYC).", "Our DFT code, r²SCAN DFPT Γ-point phonons with their ground state (5 atoms, 75 k-points): 4.5 min on 4 vCPUs (AMD EPYC).", "pydefect, finite-size charge corrections, 7 runs: 1 to 2 s each on 4 vCPUs (AMD EPYC), summing to 13 s.", "Its runs, timed or not, include those on the perfect crystal, and the semilocal search for the defect's structures."]}}